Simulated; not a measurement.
{"formula": "Mn3Ir", "space_group": "P4/mmm", "property": "magnetic moments under pressure", "method": {"name": "r²SCAN, from cells of slightly less and more volume with the shape and atoms relaxed, at 0 K", "program": "dft", "known_error": "In our tests of r²SCAN on three strongly magnetic metals, the net moment's fall with pressure was within 12% of the measured one in two of them, but three times too small in YFe₂, and in 29 crystals whose d ln m/d ln V was 1 or more, another meta-GGA found no magnetic order in half, and typically differed by a factor of two in the rest."}, "notes": ["r²SCAN can give V, Cr or Mn moments that are too large, or that the real metal lacks, and may then make it far too soft. In one test, on ten metals in which a third or more of the atoms were of those elements and had at least 1 μB, three bulk moduli were 24 to 43% below the measured ones, and the rest within 18%.", "The values leave out spin–orbit coupling.", "The remaining notes are on the crystal's structure and ground state.", "r²SCAN can give a metal moments that are too large, or that the real one lacks, and can choose the wrong order.", "r²SCAN's large moments on Mn made several metals' volumes over 5% too large in our tests."], "caution": "The crystal's structure or ground state is in some doubt; see the notes after the results.", "structure": {"cell": {"a": 3.131, "c": 5.803}, "sites": [["Mn", "1a", 0, 0, 0], ["Mn", "2h", 0.5, 0.5, 0.2483], ["Ir", "1b", 0, 0, 0.5]], "relaxed_in": "r²SCAN", "starting_structure": "a calculated one from the Alexandria database"}, "values": {"log_moment_slope_with_log_volume": 0.66, "hydrostatic_bulk_modulus_GPa": 127}, "ground_state": {"method": "r²SCAN", "program": "dft", "energy_above_hull_meV_per_atom": 94, "magnetic_order": "ferrimagnetic", "kind_of_order_is_decided_in_this_method": false}, "notes_on_the_results": {"notes": ["With 2% less and more volume (steps of 0.02 in ln V), and the shape and atoms relaxed, in the same magnetic order, the pressure changes by +2.66 and −2.41 GPa, which is a bulk modulus of 127 GPa. Each 1% of volume changes a by 0.32% and c by 0.36%.", "The integral of the spin density's size, which is 3.10 μB per atom, changes by −1.34% when squeezed and by +1.29% when stretched, so d ln m/d ln V is 0.66. The net moment changes by −0.019 and +0.016 μB per formula unit.", "The remaining notes are on the crystal's structure and ground state.", "The crystal's relaxation moved far from the starting structure.", "The crystal's relaxation began in space group Pmmm with 4 atoms in the primitive cell, and ended within 0.03 Å of the higher symmetry of space group P4/mmm.", "The crystal lies 94 meV per atom above another structure of this formula, one built by analogy with a form of Re₃Ir, in space group Pm-3m.", "The magnetic order is undecided, since the lowest states are too close to rank with confidence."]}, "run_times": {"this_property": ["r²SCAN relaxation in a fixed cell, 7 runs (4 atoms, 3,600 k-points, spin-polarised): from 9 s to 17 s (both of those: 1 step) on 16 vCPUs, summing to 94 s."]}}